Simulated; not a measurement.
{"material": "I4/mmm In(101) on I4₁/a NbO₂(100)", "family": "metals on semiconductors and insulators", "design": {"substrate": "NbO2", "film": "In", "fit": 1}, "method": "One abrupt interface between two stoichiometric slabs in vacuum, at 0 K, with the film strained to the substrate. Indices are on the axes of each space group's standard setting. Each crystal was relaxed beforehand in r²SCAN+rVV10 in VASP. The learned potential PET-MAD ranked its faces and endings, and with D3 chose the arrangement, and but for magnetic metals and some other magnets set the film's thinning and inner displacements and each slab's far face, which DFT holds as they are. r²SCAN+rVV10 in our DFT code (PAW, 480 eV, dipole correction) relaxed up to 6 Å on each side of the interface, and the same atoms of each slab alone, for up to three pairs of endings. The values are those of the pair with the highest work of separation less the cost of its two cuts, which is the potential's less what the bare slabs gain in DFT. Band edges are those of the unstrained bulk crystals in HSE06, plus any spin–orbit shift from r²SCAN in VASP, lined up by the atoms' potentials in each slab's middle, and followed to the interface along any field there.", "check_against_measurements": {"summary": "The barriers were compared with published measurements on 249 pairs, whatever face was measured and with a pair's two barriers related by its measured gap, and were 0.45 eV off for electrons and 0.53 for holes (root mean square), with the largest misses on wide gaps. Their differences between two substrates under one metal beat predicting none, though for electrons only narrowly without the gaps of over 5 eV, but those between two metals on one substrate didn't: they were 0.44 eV off against 0.38, though 70% of those measured at 0.2 eV or more had the right sign. The works were compared with those of 62 pairs, mostly from liquid drops on ceramics or glass and then raised by 28% (the median by which the solid metals' calculated surface energies exceed their liquids' measured surface tensions), and were 0.76 J/m² too high on average, most of all on nitrides, SiC and diamond, and their differences were worse than predicting none (1.04 against 0.54 J/m²). The dipole is unchecked. Where two metals' barriers were calculated to differ by 0.65 eV or more, the measured difference was typically a third of that, so a ranking of metals is the calculation's, and may not hold in real contacts. The 25 electron barriers that were calculated at 0.6 eV or less, with 1.5 eV or more for holes, were 0.5 eV too low on average. About a fifth of the library was added after this comparison: most of its magnets, ordered alloys and semimetals, every crystal of over 24 atoms, and those with Pr, Nd or a noble gas. Eleven electron barriers with those metals, seven of them Cr's, were then 0.77 eV off, or 0.43 without Cr on BN, which was 2.2 eV too low. Three more were stopped unfinished.", "properties": {"electron barrier": {"bar": "missed, with an error in a change of substrate of 0.63 eV, against a bar of 0.40 and 1.31 for predicting no change", "least_change_taken_as_resolved": "0.65 eV"}, "hole barrier": {"bar": "missed, with an error in a change of substrate of 0.80 eV, against a bar of 0.40 and 1.71 for predicting no change", "least_change_taken_as_resolved": "0.8 eV"}}, "failed": {"a barrier's change between two metals on one substrate": "an error of 0.44 eV, against a bar of 0.40 and 0.38 for predicting no change", "work of separation": "an error in a change of 1.04 J/m², against a bar of 0.45 and 0.54 for predicting no change"}}, "warnings": ["Only those faces of NbO₂ that have small cells were tried, so it may have one of lower energy.", "Nothing tests how far the two crystals would react in time, or whether this interface could be grown. Other faces, endings or oxygen contents can give very different values."], "caution": "Some of these results are doubtful; see the notes after them.", "substrate": {"formula": "NbO2", "space_group": "I4_1/a", "face": "(100)", "cells_in_the_ending": 1, "outer_planes_before_relaxing": "O₄, Nb₈O₈ at 1.5 Å, O₄ at 3.0 Å", "on_the_relaxed_bare_face": "each element's outermost atom lies at a depth of 0.0 Å for O and 1.1 Å for Nb", "hse06_gap_eV": 1.52, "r2scan_rvv10_gap_without_spin_orbit_coupling_eV": 0.72, "spin_orbit_coupling_included": true, "bare_ionisation_energy_eV": 4.89, "bare_electron_affinity_eV": 3.37}, "film": {"formula": "In", "space_group": "I4/mmm", "face": "(101)", "cells_in_the_ending": 1, "outer_planes_before_relaxing": "In, In at 2.7 Å", "note": "The lattice lengths are the unstrained crystal's, and the bare levels the strained film's.", "bare_work_function_eV": 3.88}, "fit": "8 cells of In(101) on 1 of NbO₂(100), with [10-1] along [001], in 81.9 Å² and 232 atoms; the film is strained by +3.9% and +3.5% in the plane and −6.2% along its normal", "values": {"electron_barrier_eV": 0.41, "hole_barrier_eV": 1.11, "work_of_separation_J_per_m2": 0.59, "shortest_distance_across_A": 2.33, "interface_dipole_eV": 0.09}, "standard_errors": {"electron_barrier_eV": 0.2, "hole_barrier_eV": 0.2, "interface_dipole_eV": 0.2}, "definitions": {"electron_barrier_eV": "The substrate's conduction edge less the Fermi level.", "hole_barrier_eV": "The Fermi level less the substrate's valence edge.", "work_of_separation_J_per_m2": "The energy to part the interface into two relaxed slabs, with the film still strained.", "shortest_distance_across_A": "The shortest distance between an atom of the substrate and one of the film.", "interface_dipole_eV": "How far joining raises the film's levels against the substrate's, from where a common vacuum level puts them.", "standard_errors": "Rough allowances for tied endings, a field in a slab, charge in r²SCAN's bands or a semimetal's gap on the k-mesh. They aren't statistical, and leave out the method's own error."}, "search": ["the learned potential PET-MAD, with D3's dispersion, relaxed 32 placings of 2 pairs of endings, and has a work of separation of 0.58 J/m² for this one", "NbO₂ ends, before relaxing and in one cell of its face, in O₄, Nb₈O₈ at 1.5 Å, O₄ at 3.0 Å"], "other_endings": ["in the same DFT with NbO₂ ending in another arrangement of the same planes, which ranks 0.05 J/m² behind: electron barrier 0.44 eV, hole barrier 1.08 eV, dipole +0.08 eV and work of separation 0.56 J/m², with a bare ionisation energy of 4.88 eV for NbO₂ and In–O nearest across (its joined cell's furthest atom, of In, moved 1.39 Å; less sure, for charge in r²SCAN's own bands, states deep in a bare slab's gap and a rearranged joined cell)"], "bonding": "shortest distance across 2.33 Å (In–O, the film's atom first); contacts within 1.17 times their covalent radii and 0.7 Å of both atoms' shortest: In–O 2.4 per nm² at 2.33–2.38 Å, In–Nb 4.9 per nm² at 3.13–3.41 Å", "structure": {"cell_A": [[5.986, 0.0, 0.0], [0.0, 13.685, 0.0], [0.0, 0.0, 51.84]], "symbols": "O O O O Nb Nb O O Nb Nb O O Nb Nb O O O O Nb Nb O O O O O O O O Nb Nb O O O O Nb Nb O O Nb Nb O O Nb Nb O O O O O O O O Nb Nb O O Nb Nb O O Nb Nb O O O O Nb Nb O O O O O O O O Nb Nb O O O O Nb Nb O O Nb Nb O O Nb Nb O O O O O O O O Nb Nb Nb Nb O O O O Nb Nb O O O O Nb Nb O O O O O O O O Nb Nb O O O O Nb Nb O O Nb Nb O O Nb Nb O O O O O O O O Nb Nb O O Nb Nb O O Nb Nb O O O O Nb Nb O O O O O O O O Nb Nb O O O O Nb Nb O O Nb Nb O O Nb Nb O O O O In In In In In In In In In In In In In In In In In In In In In In In In In In In In In In In In In In In In In In In In", "substrate_atoms": 192, "positions_from_the_learned_potential_A": [[5.25, 8.52, 6.58], [5.23, 1.68, 6.58], [2.24, 8.53, 6.6], [2.25, 1.69, 6.6], [5.43, 11.94, 8.09], [5.05, 5.1, 8.1], [3.69, 13.24, 7.75], [0.79, 6.4, 7.74], [0.74, 8.35, 7.79], [3.75, 1.51, 7.79], [0.77, 3.79, 7.79], [3.71, 10.64, 7.79], [3.75, 8.68, 7.74], [0.73, 1.84, 7.74], [3.69, 3.66, 7.69], [0.8, 10.5, 7.69], [0.8, 13.36, 7.64], [3.69, 6.52, 7.65], [2.39, 5.1, 8.27], [2.1, 11.94, 8.27], [2.24, 8.53, 9.21], [2.24, 1.68, 9.21], [5.23, 8.52, 9.19], [5.24, 1.67, 9.19], [4.97, 12.09, 9.88], [5.51, 5.25, 9.88], [2.31, 12.0, 10.08], [2.18, 5.16, 10.08], [2.05, 1.79, 11.24], [2.44, 8.63, 11.24], [3.7, 7.06, 11.27], [0.79, 0.22, 11.27], [0.73, 3.3, 11.3], [3.75, 10.14, 11.3], [0.54, 11.92, 11.29], [3.94, 5.08, 11.29], [3.75, 3.12, 11.23], [0.73, 9.96, 11.23], [3.86, 12.21, 11.49], [0.64, 5.37, 11.5], [0.78, 7.3, 11.3], [3.7, 0.45, 11.3], [5.1, 8.6, 11.47], [5.37, 1.76, 11.46], [2.25, 11.97, 12.73], [2.24, 5.13, 12.73], [5.19, 11.98, 12.89], [5.29, 5.13, 12.89], [2.3, 1.71, 13.23], [2.19, 8.55, 13.23], [5.23, 1.71, 13.39], [5.25, 8.56, 13.39], [2.42, 5.13, 14.64], [2.07, 11.97, 14.64], [0.73, 6.49, 14.76], [3.76, 13.33, 14.76], [3.59, 1.56, 14.77], [0.9, 8.4, 14.77], [3.75, 10.6, 14.77], [0.74, 3.75, 14.77], [0.93, 1.84, 14.77], [3.56, 8.68, 14.77], [0.7, 10.44, 14.77], [3.79, 3.6, 14.77], [3.81, 6.67, 14.78], [0.68, 13.52, 14.78], [5.39, 11.97, 14.92], [5.08, 5.13, 14.92], [5.22, 1.72, 16.12], [5.25, 8.56, 16.12], [2.31, 1.71, 16.31], [2.18, 8.55, 16.31], [2.18, 5.14, 16.65], [2.31, 11.98, 16.65], [5.25, 5.13, 16.84], [5.22, 11.97, 16.84], [5.08, 8.56, 18.04], [5.39, 1.72, 18.04], [0.68, 0.17, 18.19], [3.81, 7.01, 18.19], [3.79, 10.09, 18.19], [0.7, 3.25, 18.19], [3.56, 5.0, 18.19], [0.93, 11.84, 18.19], [0.74, 9.93, 18.2], [3.75, 3.09, 18.2], [0.9, 5.28, 18.2], [3.59, 12.12, 18.2], [3.76, 0.36, 18.2], [0.73, 7.2, 18.2], [2.07, 1.71, 18.32], [2.42, 8.55, 18.32], [5.25, 5.13, 19.57], [5.23, 11.97, 19.57], [2.19, 5.13, 19.73], [2.3, 11.98, 19.73], [5.29, 8.55, 20.08], [5.19, 1.71, 20.08], [2.24, 8.56, 20.23], [2.25, 1.71, 20.23], [5.42, 11.97, 21.48], [5.06, 5.13, 21.48], [0.59, 8.4, 21.61], [3.89, 1.56, 21.61], [3.73, 13.33, 21.61], [0.76, 6.49, 21.61], [0.76, 3.75, 21.61], [3.73, 10.6, 21.61], [3.92, 8.68, 21.61], [0.57, 1.84, 21.61], [3.69, 3.6, 21.61], [0.8, 10.44, 21.61], [0.81, 13.52, 21.62], [3.68, 6.67, 21.62], [2.4, 5.13, 21.76], [2.09, 11.97, 21.76], [2.23, 8.56, 22.97], [2.26, 1.72, 22.97], [5.3, 8.55, 23.16], [5.17, 1.71, 23.16], [5.17, 11.98, 23.49], [5.3, 5.14, 23.49], [2.26, 11.97, 23.68], [2.23, 5.13, 23.68], [2.09, 1.72, 24.89], [2.4, 8.56, 24.89], [3.68, 7.01, 25.03], [0.81, 0.17, 25.03], [0.8, 3.25, 25.03], [3.69, 10.09, 25.03], [0.57, 11.84, 25.04], [3.92, 5.0, 25.04], [3.73, 3.09, 25.04], [0.76, 9.93, 25.04], [3.89, 12.12, 25.04], [0.59, 5.28, 25.04], [0.76, 7.2, 25.04], [3.73, 0.36, 25.04], [5.06, 8.55, 25.17], [5.42, 1.71, 25.17], [2.25, 11.97, 26.41], [2.24, 5.13, 26.41], [5.19, 11.98, 26.57], [5.29, 5.13, 26.57], [2.3, 1.71, 26.92], [2.19, 8.55, 26.92], [5.23, 1.71, 27.08], [5.25, 8.56, 27.08], [2.41, 5.12, 28.34], [2.1, 11.96, 28.36], [0.72, 6.48, 28.44], [3.76, 13.32, 28.45], [3.59, 1.55, 28.46], [0.91, 8.39, 28.45], [3.75, 10.59, 28.46], [0.74, 3.75, 28.46], [0.94, 1.83, 28.45], [3.56, 8.67, 28.43], [0.72, 10.41, 28.48], [3.78, 3.58, 28.48], [3.8, 6.66, 28.43], [0.7, 13.51, 28.45], [5.43, 11.95, 28.53], [5.07, 5.11, 28.59], [5.27, 1.72, 29.81], [5.21, 8.56, 29.84], [2.27, 1.7, 30.0], [2.24, 8.49, 29.99], [2.18, 5.21, 30.35], [2.38, 12.02, 30.42], [5.28, 5.18, 30.49], [5.08, 12.0, 30.46], [5.05, 8.57, 31.74], [5.37, 1.75, 31.72], [0.72, 0.17, 31.71], [3.79, 7.0, 31.8], [3.73, 10.12, 31.9], [0.7, 3.32, 31.73], [3.63, 5.01, 31.87], [0.75, 11.86, 31.61], [0.77, 9.9, 31.84], [3.71, 3.05, 31.92], [0.87, 5.31, 31.89], [3.72, 12.16, 31.98], [3.74, 0.45, 31.97], [0.72, 7.28, 31.99], [1.99, 1.75, 31.97], [2.42, 8.57, 31.93], [5.23, 5.15, 33.12], [5.29, 12.01, 33.07], [2.25, 5.12, 33.34], [2.16, 12.0, 33.08], [3.46, 2.58, 45.26], [2.44, 4.29, 42.65], [4.42, 4.3, 40.16], [3.5, 2.53, 37.69], [3.22, 1.3, 34.86], [0.47, 4.29, 45.26], [5.44, 6.0, 42.65], [1.42, 6.01, 40.16], [0.26, 4.17, 37.59], [0.24, 2.01, 34.78], [3.46, 6.0, 45.26], [2.44, 7.71, 42.65], [4.42, 7.72, 40.16], [3.3, 6.16, 37.63], [2.39, 4.32, 35.38], [0.47, 7.71, 45.26], [5.44, 9.42, 42.65], [1.42, 9.43, 40.16], [0.48, 7.69, 37.62], [5.29, 5.84, 35.19], [3.46, 9.43, 45.26], [2.44, 11.13, 42.65], [4.42, 11.14, 40.16], [3.49, 9.43, 37.66], [3.06, 8.18, 34.91], [0.47, 11.14, 45.26], [5.44, 12.84, 42.65], [1.42, 12.85, 40.16], [0.3, 11.0, 37.68], [0.05, 8.96, 34.85], [3.46, 12.85, 45.26], [2.44, 0.87, 42.65], [4.42, 0.88, 40.16], [3.33, 12.96, 37.6], [2.31, 11.23, 35.27], [0.47, 0.87, 45.26], [5.44, 2.58, 42.65], [1.42, 2.59, 40.16], [0.52, 0.89, 37.63], [5.44, 12.69, 35.25]], "relaxed_positions_A": [[5.25, 8.52, 6.58], [5.23, 1.68, 6.58], [2.24, 8.53, 6.6], [2.25, 1.69, 6.6], [5.43, 11.94, 8.09], [5.05, 5.1, 8.1], [3.69, 13.24, 7.75], [0.79, 6.4, 7.74], [0.74, 8.35, 7.79], [3.75, 1.51, 7.79], [0.77, 3.79, 7.79], [3.71, 10.64, 7.79], [3.75, 8.68, 7.74], [0.73, 1.84, 7.74], [3.69, 3.66, 7.69], [0.8, 10.5, 7.69], [0.8, 13.36, 7.64], [3.69, 6.52, 7.65], [2.39, 5.1, 8.27], [2.1, 11.94, 8.27], [2.24, 8.53, 9.21], [2.24, 1.68, 9.21], [5.23, 8.52, 9.19], [5.24, 1.67, 9.19], [4.97, 12.09, 9.88], [5.51, 5.25, 9.88], [2.31, 12.0, 10.08], [2.18, 5.16, 10.08], [2.05, 1.79, 11.24], [2.44, 8.63, 11.24], [3.7, 7.06, 11.27], [0.79, 0.22, 11.27], [0.73, 3.3, 11.3], [3.75, 10.14, 11.3], [0.54, 11.92, 11.29], [3.94, 5.08, 11.29], [3.75, 3.12, 11.23], [0.73, 9.96, 11.23], [3.86, 12.21, 11.49], [0.64, 5.37, 11.5], [0.78, 7.3, 11.3], [3.7, 0.45, 11.3], [5.1, 8.6, 11.47], [5.37, 1.76, 11.46], [2.25, 11.97, 12.73], [2.24, 5.13, 12.73], [5.19, 11.98, 12.89], [5.29, 5.13, 12.89], [2.3, 1.71, 13.23], [2.19, 8.55, 13.23], [5.23, 1.71, 13.39], [5.25, 8.56, 13.39], [2.42, 5.13, 14.64], [2.07, 11.97, 14.64], [0.73, 6.49, 14.76], [3.76, 13.33, 14.76], [3.59, 1.56, 14.77], [0.9, 8.4, 14.77], [3.75, 10.6, 14.77], [0.74, 3.75, 14.77], [0.93, 1.84, 14.77], [3.56, 8.68, 14.77], [0.7, 10.44, 14.77], [3.79, 3.6, 14.77], [3.81, 6.67, 14.78], [0.68, 13.52, 14.78], [5.39, 11.97, 14.92], [5.08, 5.13, 14.92], [5.22, 1.72, 16.12], [5.25, 8.56, 16.12], [2.31, 1.71, 16.31], [2.18, 8.55, 16.31], [2.18, 5.14, 16.65], [2.31, 11.98, 16.65], [5.25, 5.13, 16.84], [5.22, 11.97, 16.84], [5.08, 8.56, 18.04], [5.39, 1.72, 18.04], [0.68, 0.17, 18.19], [3.81, 7.01, 18.19], [3.79, 10.09, 18.19], [0.7, 3.25, 18.19], [3.56, 5.0, 18.19], [0.93, 11.84, 18.19], [0.74, 9.93, 18.2], [3.75, 3.09, 18.2], [0.9, 5.28, 18.2], [3.59, 12.12, 18.2], [3.76, 0.36, 18.2], [0.73, 7.2, 18.2], [2.07, 1.71, 18.32], [2.42, 8.55, 18.32], [5.25, 5.13, 19.57], [5.23, 11.97, 19.57], [2.19, 5.13, 19.73], [2.3, 11.98, 19.73], [5.29, 8.55, 20.08], [5.19, 1.71, 20.08], [2.24, 8.56, 20.23], [2.25, 1.71, 20.23], [5.42, 11.97, 21.48], [5.06, 5.13, 21.48], [0.59, 8.4, 21.61], [3.89, 1.56, 21.61], [3.73, 13.33, 21.61], [0.76, 6.49, 21.61], [0.76, 3.75, 21.61], [3.73, 10.6, 21.61], [3.92, 8.68, 21.61], [0.57, 1.84, 21.61], [3.69, 3.6, 21.61], [0.8, 10.44, 21.61], [0.81, 13.52, 21.62], [3.68, 6.67, 21.62], [2.4, 5.13, 21.76], [2.09, 11.97, 21.76], [2.23, 8.56, 22.97], [2.26, 1.72, 22.97], [5.3, 8.55, 23.16], [5.17, 1.71, 23.16], [5.17, 11.98, 23.49], [5.3, 5.14, 23.49], [2.26, 11.97, 23.68], [2.23, 5.13, 23.68], [2.09, 1.72, 24.89], [2.4, 8.56, 24.89], [3.68, 7.01, 25.03], [0.81, 0.17, 25.03], [0.8, 3.25, 25.03], [3.69, 10.09, 25.03], [0.57, 11.84, 25.04], [3.92, 5.0, 25.04], [3.73, 3.09, 25.04], [0.76, 9.93, 25.04], [3.89, 12.12, 25.04], [0.59, 5.28, 25.04], [0.76, 7.2, 25.04], [3.73, 0.36, 25.04], [5.06, 8.55, 25.17], [5.42, 1.71, 25.17], [2.25, 11.97, 26.41], [2.24, 5.13, 26.41], [5.19, 11.98, 26.57], [5.29, 5.13, 26.57], [2.3, 1.71, 26.92], [2.19, 8.55, 26.92], [5.23, 1.71, 27.08], [5.25, 8.56, 27.08], [2.36, 5.14, 28.33], [2.07, 11.96, 28.42], [0.71, 6.47, 28.5], [3.76, 13.34, 28.52], [3.58, 1.55, 28.47], [0.9, 8.43, 28.43], [3.77, 10.57, 28.43], [0.73, 3.8, 28.51], [0.92, 1.82, 28.43], [3.56, 8.69, 28.41], [0.68, 10.37, 28.48], [3.75, 3.62, 28.53], [3.79, 6.66, 28.46], [0.69, 13.56, 28.45], [5.43, 11.97, 28.57], [5.05, 5.12, 28.53], [5.27, 1.75, 29.82], [5.2, 8.54, 29.82], [2.22, 1.74, 29.99], [2.23, 8.49, 30.0], [2.34, 5.24, 30.51], [2.45, 11.86, 30.47], [5.22, 5.24, 30.54], [5.03, 11.8, 30.53], [5.1, 8.56, 31.66], [5.35, 1.73, 31.72], [0.71, 0.13, 31.65], [3.76, 7.11, 32.17], [3.76, 9.96, 32.25], [0.68, 3.3, 31.78], [3.84, 5.0, 32.03], [0.75, 11.86, 31.53], [0.73, 9.88, 31.91], [3.68, 3.08, 32.0], [0.88, 5.27, 31.83], [3.71, 12.14, 32.06], [3.71, 0.38, 31.97], [0.68, 7.25, 32.03], [1.96, 1.72, 31.99], [2.4, 8.56, 31.91], [5.33, 5.13, 33.17], [5.3, 12.02, 33.08], [2.26, 5.13, 33.16], [2.15, 11.96, 33.11], [3.33, 2.72, 45.47], [2.31, 4.42, 42.85], [4.29, 4.43, 40.36], [3.42, 2.64, 37.81], [3.43, 1.62, 34.87], [0.34, 4.43, 45.47], [5.31, 6.14, 42.85], [1.29, 6.15, 40.36], [0.11, 4.4, 37.97], [0.44, 1.69, 34.73], [3.33, 6.14, 45.47], [2.31, 7.85, 42.85], [4.29, 7.86, 40.36], [3.24, 6.16, 37.84], [1.91, 4.4, 35.56], [0.34, 7.85, 45.47], [5.31, 9.56, 42.85], [1.29, 9.57, 40.36], [0.34, 7.95, 37.97], [5.36, 6.29, 35.42], [3.33, 9.56, 45.47], [2.31, 11.27, 42.85], [4.29, 11.28, 40.36], [3.32, 9.5, 37.92], [2.27, 7.91, 35.25], [0.34, 11.27, 45.47], [5.31, 12.98, 42.85], [1.29, 12.99, 40.36], [0.3, 11.3, 37.97], [-0.73, 9.45, 35.32], [3.33, 12.98, 45.47], [2.31, 1.0, 42.85], [4.29, 1.01, 40.36], [3.29, 13.07, 37.82], [2.32, 11.22, 35.36], [0.34, 1.01, 45.47], [5.31, 2.71, 42.85], [1.29, 2.72, 40.36], [0.44, 1.13, 37.73], [5.32, 12.6, 35.34]], "largest_force_eV_per_A": 0.072}, "notes_on_the_results": {"known_limit": "Against measurements of liquid metals on crystals with a gap, this method's works of separation did worse than predicting no change. They are those of ideal, clean faces, and can be many times the measured ones, above all on diamond, SiC and nitrides. Our DFT code often warns that a k-mesh, which is shifted off Γ, lacks the crystal's symmetry. For 107 bulk crystals with that warning, the HSE06 gaps were within 0.1 eV of VASP's. Its effect on the slabs is untested. ", "warnings": ["Alone, the slab of NbO₂ has states deep in its gap, as a face that isn't fully reconstructed does. Its bare levels, the dipole and the work may therefore be far from a real surface's, and so may the line-up where the crystals hardly bond.", "The Fermi level has reached r²SCAN's own conduction band, whose carriers hold it back, so the barriers are less sure. The edges are read just behind the relaxed atoms.", "The joined cell has rearranged, moving an atom of In in In by 1.7 Å, and another search could end elsewhere.", "The calculated cell of In differs in shape from its measured one by over 5%, so the fit and the strains may not be the real crystal's."]}, "run_times": ["structure search with the learned potential PET-MAD and D3 (232 atoms): 835 s on 16 vCPUs (AMD EPYC).", "r²SCAN+rVV10 potentials and edges of a bulk crystal in our DFT code (48 atoms): 22 s on 16 vCPUs (AMD EPYC).", "HSE06 band edges of a bulk crystal in our DFT code (48 atoms): 22 s on 60 vCPUs (AMD EPYC).", "r²SCAN+rVV10 relaxation of a slab in our DFT code, 6 runs (40 to 232 atoms): 47 to 3,459 s each on 16 vCPUs (AMD EPYC).", "r²SCAN+rVV10 single point of a slab in our DFT code, 2 runs (232 atoms): 188 to 511 s each on 60 vCPUs (AMD EPYC, Intel Xeon).", "r²SCAN+rVV10 single point of a slab in our DFT code, 3 runs (40 to 192 atoms): 40 to 260 s each on 16 vCPUs (AMD EPYC)."]}